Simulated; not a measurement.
{"formula": "C12H10BiI3N2", "space_group": "P-1", "property": "band gap", "method": {"name": "HSE06, without phonons or spin–orbit coupling, but for the values that name the coupling", "program": "dft", "known_error": "In our tests on 56 compounds of Tl, Pb or Bi, HSE06 without spin–orbit coupling missed the measured gap by 0.5 eV on average, and was usually too wide."}, "notes": ["HSE06's band edges were sought on its k-mesh, at points where the ground state's bands lie at or near their edges, and where its own levels pointed to a narrower gap. So a place that symmetry doesn't fix is usually taken from those bands, and is only rough.", "The change that spin–orbit coupling makes to the gap is from HSE06 made self-consistent with it.", "HSE06's band edges weren't searched for again with the coupling, so its gap with that may really be narrower.", "In our tests on 16 gaps under 4 eV, HSE06 with the coupling was 0.2 eV narrower than measured on average, and it can be 1 eV narrower in an ionic crystal.", "Coordinates of k are in the reciprocal axes of the conventional cell."], "caution": "The crystal's structure or ground state is in some doubt; see the notes after the results.", "values": {"band_gap_eV": 2.72, "gap_type": "indirect, but nearly direct", "valence_top_at": "near k = (−0.17, 0.33, 0.33)", "conduction_bottom_at": "near k = (0.17, 0.11, −0.06)", "least_direct_gap_eV": 2.74, "least_direct_gap_at": "zone-boundary point k = (0, 0.5, 0.5)", "band_gap_with_spin_orbit_eV": 2.48, "gap_type_with_spin_orbit": "direct, or nearly so", "least_direct_gap_with_spin_orbit_eV": 2.48}, "structure": {"cell": {"a": 8.984, "b": 9.62, "c": 10.696, "alpha": 66.94, "beta": 85.01, "gamma": 78.1}, "sites": [["N", "2i", 0.1226, 0.0969, 0.2276], ["N", "2i", 0.2093, 0.2665, 0.79], ["H", "2i", 0.0597, 0.7667, 0.7188], ["H", "2i", 0.0507, 0.343, 0.9118], ["H", "2i", 0.0909, 0.4197, 0.2854], ["H", "2i", 0.1983, 0.5252, 0.9308], ["H", "2i", 0.3188, 0.972, 0.1791], ["H", "2i", 0.3269, 0.4925, 0.2763], ["H", "2i", 0.3813, 0.2045, 0.6698], ["H", "2i", 0.4111, 0.6521, 0.8653], ["H", "2i", 0.4838, 0.1496, 0.1733], ["H", "2i", 0.4566, 0.624, 0.3198], ["C", "2i", 0.0604, 0.2206, 0.2554], ["C", "2i", 0.1449, 0.3249, 0.2565], ["C", "2i", 0.1604, 0.3546, 0.8616], ["C", "2i", 0.2433, 0.4557, 0.8722], ["C", "2i", 0.2722, 0.0745, 0.1993], ["C", "2i", 0.3005, 0.3044, 0.2256], ["C", "2i", 0.3455, 0.2764, 0.7279], ["C", "2i", 0.3637, 0.175, 0.1956], ["C", "2i", 0.385, 0.4679, 0.8072], ["C", "2i", 0.3871, 0.4134, 0.231], ["C", "2i", 0.4357, 0.3733, 0.7344], ["C", "2i", 0.47, 0.5768, 0.8158], ["Bi", "2i", 0.0363, 0.0948, 0.7638], ["I", "2i", 0.1534, 0.6573, 0.4554], ["I", "2i", 0.2083, 0.8196, 0.0196], ["I", "2i", 0.263, 0.9922, 0.5897]], "relaxed_in": "r²SCAN+rVV10", "starting_structure": "a measured one from the Crystallography Open Database"}, "ground_state": {"method": "r²SCAN+rVV10", "program": "dft", "energy_above_hull_meV_per_atom": 204, "band_gap_eV": 2.13, "band_gap_with_spin_orbit_eV": 1.95, "magnetic_order": "none"}, "notes_on_the_results": {"notes": ["The remaining notes are on the crystal's structure and ground state.", "The ground state's band edges weren't searched for again with spin–orbit coupling, so its gap with that may be too wide."]}, "run_times": {"this_property": ["HSE06 single point with band energies, 2 runs (56 atoms): 40 s (8 k-points, bands at 2 k-points) and 57 s (12 k-points, bands at 9 k-points) on 32 vCPUs (AMD EPYC).", "HSE06+SOC single point with band energies (56 atoms, 8 k-points, bands at 2 k-points): 3.0 min on 32 vCPUs (AMD EPYC).", "Together these used 2.5 vCPU-hours."]}}